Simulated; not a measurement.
{"material": "amorphous SiO₂/largely crystalline HfO₂ with an oxide layer of 75% Ta and 25% Ca", "family": "dipole layers between amorphous silica and largely crystalline hafnia", "design": {"dopant": "Ca", "codopant": "Ta", "share": 75}, "added_cations_1e14_per_cm2": {"Ca": 1.81, "Ta": 5.44}, "method": "Learned potentials made this structure. NEP89 quenched the two films, and PET-MAD relaxed them, and then, with every mass set to 25 u, melted the middle of the stack at 5000 K, held it at 3200 K for 4.5 ps, cooled it to 1400 K in 9 ps and then to 100 K, and relaxed it. r²SCAN at 500 eV (PAW, Γ point, dipole correction) then relaxed it for up to 12 steps, towards 0.12 eV/Å. Atoms tagged 0 stayed where the potentials put them, and those tagged 2 moved as one body. The undoped stacks' and crystalline oxides' values were calculated beforehand in the DFT code, with the same PAW files. A threshold shift is the vacuum step of a blank, which is the same stack with a layer of HfO₂, less this stack's.", "check_against_measurements": "This method missed its check: for six elements, differences between mean shifts were 0.32 V off, where 0.25 was allowed and predicting no change gives 0.44. That supports a large change's direction, and not its size. The other quantities are unchecked. No measured shift was compared for Ca.", "limits": "There is no silicon channel, gate metal or fixed charge, and the layer was put at the interface by hand. The potentials have no explicit long-range electrostatics. PET-MAD's energies favour large dipoles more than r²SCAN's do, so it probably exaggerates differences between layers. The slab's free faces can set its gap. The melt's height is fixed by an assumed volume for each oxide, which the added thickness mostly repeats.", "note": "This is one small glass. Its step scatters from glass to glass by 0.6 to 1.2 V, depending on the layer, so only the mean of many is a prediction. A state's shares are as the DFT code divides it among the atoms, and another division would give other shares.", "zero_of_the_shifts": "The blank only adds HfO₂ to HfO₂, which should shift nothing, yet its vacuum step lies 0.26 ± 0.05 V from that of the stack with no layer, for an unknown cause. So the zero of these shifts is unsure by about that much, and those from the blank were mostly more negative than the measured ones.", "threshold_shift_of_all_cells_V": {"mean": -0.268, "standard_error": 0.07, "cells": 128, "mean_from_the_stack_with_no_layer": -0.003}, "r2SCAN": {"vacuum_step_hafnia_less_silica_eV": -0.835, "slab_gap_eV": 3.965, "highest_filled_state_shares": {"O": 0.95, "Si": 0.0, "Hf": 0.03, "Ta": 0.01, "Ca": 0.0}, "lowest_empty_state_shares": {"O": 0.36, "Si": 0.0, "Hf": 0.1, "Ta": 0.54, "Ca": 0.0}, "threshold_shift_V": 0.061, "largest_force_left_eV_per_angstrom": 0.057, "dopants": {"Ca": {"effective_coordination_number": 4.86, "oxygen_bond_angstrom": 2.261, "share_of_its_oxygens_on_Si": 0.0, "share_of_its_oxygens_on_Hf": 0.7}, "Ta": {"effective_coordination_number": 4.48, "oxygen_bond_angstrom": 1.906, "share_of_its_oxygens_on_Si": 0.04, "share_of_its_oxygens_on_Hf": 0.71}}, "Si_O_Si_bridges": 47, "oxygens_on_one_Si": 2, "O_O_bonds": 0}, "structure_from_the_learned_potentials": {"cell_angstrom": [10.5, 10.5, 30.0], "elements": "O O O O O O Si O O O O Si O Si O O O O O O Si Si O O O Si O O Si Si O O Si O O O Si Si O O O Si O Si O Si O O O O O Si Si Si O O Si Si O Si O Si O Si O O O Si O O O Si O O O Hf O O O Hf Hf Hf O O O Hf Hf O O O O O O O O O O O Hf O O Hf O Hf O Hf O O Hf Hf O O Hf O O Hf Hf Hf O O O O O Hf Hf Hf O O O O O O Hf O O O Hf Hf O O Hf Hf O O Ta Ta O Ca O O Ta O Ta O O Ta O Ta O O Ca O O O O O O O O", "tags": "1000110101101101010001000110101111010011010010111001100011011011001000101211222212112122121222211111122121122121211221122221211112122112111222121111111111111111111111111", "positions_angstrom": [[0.164, 5.497, 12.697], [0.661, 9.747, 8.424], [6.392, 0.08, 6.159], [7.056, 6.276, 8.049], [9.115, 1.063, 11.966], [6.526, 4.518, 9.921], [3.548, 4.322, 8.671], [0.721, 0.72, 13.484], [1.014, 5.761, 5.801], [2.216, 8.811, 10.653], [9.364, 9.182, 15.648], [2.032, 4.522, 6.1], [3.426, 6.797, 12.018], [6.651, 9.497, 10.186], [0.21, 8.219, 6.306], [8.699, 2.275, 9.742], [8.786, 9.761, 7.149], [3.649, 5.363, 9.885], [6.623, 9.384, 8.574], [3.448, 2.837, 9.318], [7.683, 5.137, 8.98], [5.247, 9.285, 12.644], [4.848, 4.446, 7.702], [6.923, 8.059, 6.224], [3.56, 4.6, 5.448], [10.335, 6.053, 9.74], [5.018, 4.61, 12.093], [0.083, 6.417, 8.213], [1.652, 10.05, 9.747], [8.781, 2.547, 8.174], [7.57, 8.269, 10.785], [2.509, 4.396, 12.183], [2.603, 8.22, 12.119], [2.485, 6.873, 15.589], [0.452, 0.403, 6.046], [0.42, 2.88, 12.009], [10.4, 6.648, 6.603], [6.131, 1.59, 6.727], [0.752, 4.803, 10.237], [8.996, 7.574, 12.879], [1.228, 3.154, 5.651], [0.922, 4.362, 11.801], [7.602, 1.926, 7.286], [0.953, 1.858, 6.612], [0.078, 7.276, 10.759], [5.069, 4.354, 6.095], [8.782, 5.717, 9.993], [5.251, 9.357, 11.002], [7.212, 2.982, 11.85], [2.431, 1.623, 7.222], [10.278, 2.245, 7.666], [0.217, 1.268, 12.076], [7.974, 1.731, 11.074], [3.51, 1.493, 8.414], [5.62, 2.829, 5.775], [5.017, 1.381, 7.88], [7.52, 7.405, 12.192], [6.559, 4.453, 11.546], [8.871, 6.285, 6.116], [3.666, 5.297, 11.489], [0.901, 0.573, 10.76], [7.275, 6.494, 6.458], [7.272, 5.784, 12.138], [10.46, 7.097, 12.38], [2.263, 4.556, 7.712], [8.531, 4.134, 8.042], [7.047, 0.522, 10.573], [10.399, 9.663, 6.979], [6.222, 5.468, 5.703], [3.064, 0.186, 9.223], [4.139, 1.373, 17.266], [7.186, 9.444, 7.038], [3.999, 8.805, 17.133], [3.981, 10.259, 24.539], [0.372, 9.337, 20.379], [9.206, 8.093, 20.469], [9.217, 2.612, 22.538], [7.477, 7.819, 24.494], [7.483, 10.262, 24.542], [5.728, 3.86, 24.122], [3.963, 0.3, 18.894], [7.48, 1.202, 23.017], [1.536, 9.564, 15.641], [3.985, 4.067, 20.691], [3.979, 2.566, 24.489], [10.422, 0.397, 15.3], [3.983, 6.446, 23.016], [9.23, 0.082, 22.728], [2.121, 1.521, 19.047], [3.978, 5.01, 24.547], [0.514, 6.875, 20.867], [2.223, 2.606, 22.537], [0.483, 5.006, 24.552], [9.225, 7.86, 22.536], [5.732, 0.083, 22.725], [7.572, 4.06, 20.579], [7.469, 1.479, 20.919], [7.623, 1.141, 17.08], [2.228, 3.009, 20.443], [7.366, 6.676, 20.798], [9.25, 4.126, 18.633], [5.733, 9.111, 24.114], [5.726, 2.61, 22.534], [5.722, 2.961, 20.521], [7.478, 5.011, 24.551], [9.346, 2.991, 20.525], [5.909, 2.304, 15.266], [0.473, 2.564, 24.492], [9.227, 3.861, 24.126], [5.687, 8.152, 20.389], [5.732, 5.33, 22.732], [5.938, 1.777, 18.919], [7.48, 6.45, 23.022], [4.002, 6.716, 20.799], [4.067, 1.483, 20.74], [2.234, 9.108, 24.114], [0.484, 6.444, 23.019], [7.427, 0.319, 19.234], [8.479, 0.82, 14.514], [2.239, 7.855, 22.53], [7.473, 2.568, 24.495], [3.987, 7.817, 24.487], [9.232, 5.334, 22.739], [2.256, 8.1, 20.342], [3.98, 1.197, 23.014], [5.384, 2.931, 17.127], [2.536, 6.973, 18.662], [2.132, 9.585, 18.701], [0.225, 0.434, 17.337], [0.489, 7.814, 24.486], [9.058, 6.812, 18.926], [2.232, 5.328, 22.729], [9.231, 9.113, 24.119], [0.407, 1.461, 20.875], [0.38, 7.45, 17.247], [0.481, 10.255, 24.545], [7.501, 5.421, 19.059], [3.907, 5.383, 19.008], [2.303, 4.259, 18.852], [2.228, 0.08, 22.726], [0.479, 1.196, 23.019], [2.229, 3.86, 24.122], [1.214, 7.957, 12.941], [5.733, 7.859, 22.53], [0.618, 0.361, 19.128], [8.773, 2.677, 17.274], [4.208, 4.505, 16.932], [0.545, 5.6, 18.89], [9.981, 2.488, 15.928], [6.456, 9.534, 15.986], [5.73, 8.011, 16.859], [9.251, 1.604, 18.992], [2.171, 8.227, 16.72], [7.359, 3.884, 17.009], [5.29, 6.913, 15.549], [6.762, 0.648, 15.034], [5.704, 6.926, 18.65], [9.16, 8.188, 17.162], [5.82, 9.633, 18.786], [5.825, 0.068, 13.442], [3.893, 5.393, 14.92], [3.663, 9.101, 12.979], [6.273, 8.048, 13.018], [8.937, 9.417, 18.612], [0.488, 4.036, 20.71], [5.719, 4.339, 18.937], [7.479, 9.263, 20.661], [3.957, 9.247, 20.495], [7.624, 7.182, 16.873]]}, "structure_after_r2SCAN": {"cell_angstrom": [10.5, 10.5, 30.0], "elements": "O O O O O O Si O O O O Si O Si O O O O O O Si Si O O O Si O O Si Si O O Si O O O Si Si O O O Si O Si O Si O O O O O Si Si Si O O Si Si O Si O Si O Si O O O Si O O O Si O O O Hf O O O Hf Hf Hf O O O Hf Hf O O O O O O O O O O O Hf O O Hf O Hf O Hf O O Hf Hf O O Hf O O Hf Hf Hf O O O O O Hf Hf Hf O O O O O O Hf O O O Hf Hf O O Hf Hf O O Ta Ta O Ca O O Ta O Ta O O Ta O Ta O O Ca O O O O O O O O", "tags": "1000110101101101010001000110101111010011010010111001100011011011001000101211222212112122121222211111122121122121211221122221211112122112111222121111111111111111111111111", "positions_angstrom": [[0.141, 5.455, 12.692], [0.661, 9.747, 8.424], [6.392, 0.08, 6.159], [7.056, 6.276, 8.049], [9.086, 1.038, 11.953], [6.52, 4.498, 9.897], [3.548, 4.322, 8.671], [0.651, 0.603, 13.482], [1.014, 5.761, 5.801], [2.18, 8.797, 10.638], [9.197, 8.946, 15.581], [2.032, 4.522, 6.1], [3.35, 6.767, 11.983], [6.63, 9.458, 10.184], [0.21, 8.219, 6.306], [8.667, 2.236, 9.731], [8.786, 9.761, 7.149], [3.623, 5.373, 9.87], [6.623, 9.384, 8.574], [3.448, 2.837, 9.318], [7.683, 5.137, 8.98], [5.19, 9.19, 12.587], [4.848, 4.446, 7.702], [6.923, 8.059, 6.224], [3.56, 4.6, 5.448], [10.33, 6.02, 9.733], [4.987, 4.584, 12.048], [0.083, 6.417, 8.213], [1.647, 10.051, 9.746], [8.781, 2.547, 8.174], [7.553, 8.234, 10.779], [2.485, 4.356, 12.16], [2.541, 8.189, 12.103], [2.286, 6.587, 15.511], [0.452, 0.403, 6.046], [0.41, 2.833, 12.069], [10.4, 6.648, 6.603], [6.131, 1.59, 6.727], [0.706, 4.739, 10.231], [8.959, 7.523, 12.862], [1.228, 3.154, 5.651], [0.89, 4.312, 11.8], [7.602, 1.926, 7.286], [0.953, 1.858, 6.612], [0.089, 7.23, 10.759], [5.069, 4.354, 6.095], [8.774, 5.718, 9.993], [5.21, 9.265, 10.948], [7.17, 2.943, 11.827], [2.431, 1.623, 7.222], [10.278, 2.245, 7.666], [0.187, 1.22, 12.088], [7.937, 1.692, 11.066], [3.51, 1.493, 8.414], [5.62, 2.829, 5.775], [5.017, 1.381, 7.88], [7.486, 7.348, 12.172], [6.531, 4.414, 11.521], [8.871, 6.285, 6.116], [3.631, 5.277, 11.473], [0.888, 0.569, 10.758], [7.275, 6.494, 6.458], [7.265, 5.727, 12.117], [10.428, 7.052, 12.375], [2.263, 4.556, 7.712], [8.531, 4.134, 8.042], [6.998, 0.481, 10.592], [10.399, 9.663, 6.979], [6.222, 5.468, 5.703], [3.064, 0.186, 9.223], [3.972, 1.102, 17.21], [7.186, 9.444, 7.038], [3.829, 8.491, 17.034], [3.796, 10.027, 24.47], [0.168, 9.101, 20.292], [9.011, 7.842, 20.395], [9.032, 2.38, 22.468], [7.292, 7.587, 24.424], [7.298, 10.03, 24.473], [5.543, 3.628, 24.052], [3.778, 0.059, 18.854], [7.294, 0.97, 22.947], [1.361, 9.294, 15.61], [3.804, 3.828, 20.628], [3.793, 2.334, 24.42], [10.289, 0.16, 15.252], [3.798, 6.214, 22.946], [9.045, -0.15, 22.659], [1.949, 1.279, 18.985], [3.792, 4.777, 24.478], [0.332, 6.643, 20.785], [2.038, 2.374, 22.467], [0.298, 4.774, 24.482], [9.04, 7.628, 22.467], [5.547, -0.149, 22.655], [7.4, 3.826, 20.517], [7.286, 1.241, 20.851], [7.462, 0.88, 17.02], [2.052, 2.772, 20.378], [7.172, 6.437, 20.721], [9.076, 3.869, 18.57], [5.547, 8.879, 24.045], [5.541, 2.378, 22.464], [5.553, 2.724, 20.459], [7.293, 4.779, 24.482], [9.164, 2.749, 20.462], [5.757, 2.065, 15.228], [0.288, 2.332, 24.423], [9.042, 3.629, 24.057], [5.502, 7.913, 20.31], [5.546, 5.098, 22.662], [5.78, 1.544, 18.854], [7.295, 6.217, 22.952], [3.811, 6.479, 20.721], [3.892, 1.25, 20.674], [2.049, 8.876, 24.045], [0.299, 6.211, 22.95], [7.241, 0.068, 19.169], [8.36, 0.604, 14.468], [2.054, 7.623, 22.46], [7.287, 2.336, 24.425], [3.802, 7.585, 24.418], [9.046, 5.102, 22.67], [2.072, 7.857, 20.274], [3.795, 0.965, 22.945], [5.209, 2.667, 17.077], [2.351, 6.735, 18.582], [1.956, 9.342, 18.636], [0.045, 0.232, 17.272], [0.303, 7.582, 24.417], [8.862, 6.56, 18.853], [2.046, 5.096, 22.66], [9.046, 8.881, 24.05], [0.231, 1.221, 20.802], [0.187, 7.185, 17.172], [0.296, 10.023, 24.476], [7.321, 5.164, 18.99], [3.727, 5.132, 18.952], [2.121, 4.014, 18.785], [2.043, -0.152, 22.656], [0.294, 0.964, 22.95], [2.044, 3.628, 24.052], [1.161, 7.938, 12.935], [5.548, 7.627, 22.46], [0.443, 0.126, 19.068], [8.614, 2.431, 17.212], [4.032, 4.235, 16.885], [0.358, 5.348, 18.824], [9.822, 2.289, 15.868], [6.278, 9.267, 15.89], [5.56, 7.714, 16.734], [9.066, 1.348, 18.937], [2.002, 7.932, 16.661], [7.183, 3.623, 16.96], [5.115, 6.621, 15.422], [6.65, 0.425, 15.018], [5.516, 6.682, 18.556], [8.974, 7.928, 17.076], [5.628, 9.395, 18.729], [5.779, -0.031, 13.36], [3.679, 5.073, 14.882], [3.614, 9.051, 12.956], [6.203, 7.947, 12.972], [8.745, 9.16, 18.52], [0.306, 3.794, 20.647], [5.539, 4.103, 18.884], [7.3, 9.024, 20.594], [3.77, 9.005, 20.432], [7.446, 6.902, 16.784]]}, "run_times": ["melt and quench of 2 cells with the learned potential PET-MAD, 64 runs (169 atoms): 2,121 to 4,996 s each on 4 vCPUs (AMD EPYC, Intel Xeon).", "r²SCAN relaxation, 128 runs (169 atoms): 104 to 1,045 s each on 16 vCPUs (AMD EPYC, Intel Xeon).", "HSE06 single point, 4 runs (169 atoms): 406 to 755 s each on 16 vCPUs (AMD EPYC)."]}